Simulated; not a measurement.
{"formula": "SiSe", "space_group": "Cmc2_1", "property": "large polarons", "method": {"name": "r²SCAN+rVV10, by Fröhlich's model and Feynman's solution of it, from the band masses, the Born charges and the vibrations at Γ, with the response to a field in r²SCAN", "program": "dft", "known_error": "In our tests on six simple semiconductors and halides, the electrons' coupling lay within 20% of the value that follows from measurements in five (listed by Devreese, arXiv:cond-mat/0004497) and was half of it in CuCl (whose measured phonon we took from memory), and holes, edges of d or f bands and compounds of Pb, Bi or Po weren't tested."}, "notes": ["Spin–orbit coupling is left out. Where an edge is made of the levels of Se, other than s levels, it can change that carrier's mass severalfold, and the other values change with the mass.", "Masses are in electron masses, at the polar phonons' energy from each band edge, and α is the Fröhlich coupling. The model leaves out short-range forces, which can trap a carrier whatever its α.", "Here k is in the reciprocal vectors of the cell that is given."], "caution": "Some of these results are doubtful; see the notes after them.", "values": {"electron_frohlich_coupling": 0.6, "electron_polaron_binding_meV": 11, "electron_polaron_mass_m_e": 0.47, "hole_frohlich_coupling": 0.906, "hole_polaron_binding_meV": 16, "hole_polaron_mass_m_e": 1.3, "mean_longitudinal_polar_phonon_meV": 16}, "structure": {"cell": {"a": 3.506, "b": 14.032, "c": 3.967}, "sites": [["Si", "4a", 0, 0.0457, 0], ["Se", "4a", 0, 0.3493, 0.4433]], "relaxed_in": "r²SCAN+rVV10", "starting_structure": "a calculated one from the Alexandria database"}, "ground_state": {"method": "r²SCAN+rVV10", "program": "dft", "energy_above_hull_meV_per_atom": 47, "magnetic_order": "none"}, "notes_on_the_results": {"notes": ["ε∞ is 7.65 and ε₀ is 10.5, and 1/ε∞ − 1/ε₀, as a mean over directions, is 0.0315. The longitudinal polar modes that screen most lie between 8 and 49 meV. One mean stands for them only roughly.", "Electrons, at Γ: the conductivity mass is 0.40, and α uses ⟨√m⟩² = 0.48. Summed over the polar modes, α is 0.60, and with a mean phonon of 18 meV the length √(ħ/2mω) is 21.2 Å. The polaron is bound by 10.6 meV, and its mass is 0.47. With the band's anisotropy, the coupling adds to the polaron's mass, to first order, as α = 0.91 would in a round band. By direction and band, the masses run from about 0.20 to 1.7 or more, so one mass stands for them only roughly.", "Holes, at a point near k = (0.11, 1, 0): the conductivity mass is 1.0, and α uses ⟨√m⟩² = 0.98. Summed over the polar modes, α is 0.91, and with a mean phonon of 18 meV the length √(ħ/2mω) is 14.9 Å. The polaron is bound by 16.1 meV, and its mass is 1.3. With the band's anisotropy, the coupling adds to the polaron's mass, to first order, as α = 1.12 would in a round band. By direction and band, the masses run from about 0.56 to 2.1 or more, so one mass stands for them only roughly. At 0.20 Å⁻¹ from this edge the band is still within 0.03 eV of it, where even the heaviest fitted mass would put it 0.08 eV away. So the band is flatter along that way than the model takes it to be, or has another valley there, and these carriers' values are rough.", "Each band within 0.12 eV of an edge is calculated out to 0.4 Å⁻¹ from it, and interpolated smoothly between the calculated directions. The conductivity mass is from the carriers' mean squared speed in those bands, by Boltzmann's weights. Their kT is set to two fifths of the phonons' energy, so that a parabolic band's current would be carried at that energy.", "For the coupling and the range of masses, a band is taken as a parabola in each direction, which understates α and the polaron's mass where it flattens further out. Where it doesn't reach the phonons' energy, the parabola is fitted where it comes nearest to that, and is rough. In the coupling, a split-off band counts by its Boltzmann factor at 300 K, or is left out if it's over 0.04 eV away and flat in some direction. A polaron's mass is the conductivity mass times the factor that Feynman's whole solution gives for the ellipsoid that best fits its band.", "With so narrow a calculated gap, ε∞ and a light band's mass can be far off, and the polarons' values with them.", "The remaining notes are on the crystal's structure and ground state.", "At its size, the gap in r²SCAN+rVV10 is typically 20 to 40% too narrow, by our tests, and can be under half the real one."]}, "run_times": {"this_property": ["r²SCAN+rVV10 finite-difference Γ-point phonons with their ground state (4 atoms, 450 k-points): 99 s on 16 vCPUs (Intel Xeon).", "r²SCAN DFPT permittivity and Born charges with their ground state (4 atoms, 450 k-points, 1,440-point k-mesh for the density and further k-points of its own for the field's response): 44 s on 4 vCPUs (AMD EPYC).", "r²SCAN+rVV10 single point with band energies, 4 runs (4 atoms, 216 k-points): from 8 s (bands at 1 k-point) to 11 s (bands at 56 k-points) on 4 vCPUs (Intel Xeon), summing to 37 s.", "Together these used 32 vCPU-minutes."]}}